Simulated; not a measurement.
{"formula": "YBiBr6", "space_group": "C2", "property": "refractive index and optical absorption", "method": {"name": "r²SCAN with spin–orbit coupling, by independent particles, with the shift that would give HSE06's gap without the coupling, and without excitons, local fields or phonons", "program": "dft", "known_error": "In our tests it missed 15 measured gaps of compounds of Tl, Pb or Bi by 0.4 eV on average, mostly too low, and eight refractive indices were 4% too high."}, "notes": ["Each transition is smeared by 0.1 eV, which limits how well an onset is placed.", "Local fields would lower the index and the absorption most for light polarised perpendicular to its layers. In our tests on four layered semiconductors, that index less the one within the layers was 0.2 to 0.6 too high, so a large birefringence may be half the real one, and a small one many times too small or of the wrong sign.", "The remaining notes are on the crystal's structure and ground state.", "Without spin–orbit coupling, the gap in r²SCAN+rVV10 of a compound of Pb, Bi or Po can be far wider than the real one, as it is in PbTe and Bi₂Te₃.", "With spin–orbit coupling a gap in r²SCAN+rVV10 is usually too narrow, so it needn't be nearer the real one than the gap without."], "values": {"refractive_index_at_long_wavelengths": 2.11, "electronic_permittivity": 4.46, "refractive_index_at_589_nm": 2.24, "refractive_index_at_589_nm_by_polarisation": {"perpendicular to the ab plane": 2.19, "along a": 2.27, "along b": 2.27}, "birefringence_at_long_wavelengths": 0.061, "birefringence_at_589_nm": 0.077, "abbe_number": 9.8, "onset_of_direct_absorption_at_1_per_μm_eV": 3.3, "onset_above_band_gap_eV": 0.07, "onset_of_direct_absorption_at_10_per_μm_eV": 3.34, "direct_absorption_at_589_nm_per_μm": 0, "efficiency_of_an_ideal_solar_cell_0.5_μm_thick_by_direct_absorption_percent": 2.2}, "structure": {"cell": {"a": 7.122, "b": 12.322, "c": 6.778, "beta": 110.34}, "sites": [["Y", "2a", 0, 0, 0], ["Bi", "2a", 0, 0.3327, 0], ["Br", "4c", 0.2406, 0.9969, 0.7498], ["Br", "4c", 0.237, 0.1625, 0.2568], ["Br", "4c", 0.2507, 0.3402, 0.7482]], "relaxed_in": "r²SCAN+rVV10", "starting_structure": "a calculated one from the Open Quantum Materials Database"}, "ground_state": {"method": "r²SCAN+rVV10", "program": "dft", "energy_above_hull_meV_per_atom": 0, "magnetic_order": "none"}, "notes_on_the_results": {"notes": ["Every transition is moved up by 0.46 eV, which without the coupling would make the least direct gap 4.43 eV, as in HSE06. The coupling narrows r²SCAN's least direct gap by 1.13 eV, to 2.84 eV, which the shift makes 3.30 eV. It narrows r²SCAN's band gap by 1.16 eV, and the same change turns the 4.39 eV in HSE06 into 3.23 eV.", "Up to 10 eV, the mean ε₂, smoothed by 0.1 eV, has peaks of 4.9 at 3.5 eV, 5.9 at 5.2 eV, 5.8 at 6.1 eV and 3.5 at 8.1 eV.", "Without the coupling, by the same functional and shift, absorption would reach 1 per μm at 4.43 eV, which is 0.04 eV above its band gap of 4.39 eV; the index at 589 nm would be 2.16; the Abbe number would be 16.1; a film's efficiency would be 0.0%."]}, "run_times": {"this_property": ["r²SCAN single point, 2 runs (8 atoms): 12 s (36 k-points) and 33 s (135 k-points) on 4 vCPUs (Intel Xeon).", "r²SCAN single point with band energies, 3 runs (8 atoms, 36 k-points): from 19 s (bands at 15 k-points) to 26 s (bands at 66 k-points) on 4 vCPUs (Intel Xeon), summing to 66 s.", "HSE06 single point with band energies (8 atoms, 3×3×3 k-mesh, bands at 8 k-points): 35 s on 16 vCPUs (Intel Xeon).", "r²SCAN+SOC single point with band energies (8 atoms, 36 k-points, with a search for the band edges over many further k-points): 10 s on 16 vCPUs (Intel Xeon).", "r²SCAN+SOC single point with independent-particle optics (8 atoms, 60 k-points, 1,620-point k-mesh for the optics, 174 bands): 7.0 min on 16 vCPUs (Intel Xeon).", "r²SCAN single point with independent-particle optics (8 atoms, 60 k-points, 1,620-point k-mesh for the optics, 87 bands): 81 s on 16 vCPUs (Intel Xeon).", "r²SCAN single point with independent-particle optics (8 atoms, 4×4×4 k-mesh, 87 bands, k·p interpolation between the k-points): 55 s on 4 vCPUs (Intel Xeon).", "Together these used 2.6 vCPU-hours."]}}